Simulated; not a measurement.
{"formula": "Ca3Pd5Ga6", "space_group": "Pmmn", "property": "relaxed structure and formation energy", "method": {"name": "r²SCAN", "program": "dft", "known_error": "On alloys and other crystals with few anions or none in our tests, it missed measured formation enthalpies by 0.05 eV per atom and volumes by 1.5% on average. Its competing phases and elements may have used any of our builds. Put on one zero, their energies agreed within 0.13 meV per atom in nine of ten, but about one magnetic run in fifty ended in another state."}, "notes": ["A learned potential took the relaxation's first steps, and DFT finished it. No distortion of lower symmetry was looked for, except any that an order of spins or orbitals brings, so the crystal may be unstable against one.", "The hull is built from a list of measured and predicted phases of these elements, in the same method. Most of those were relaxed by a learned potential and then loosely by DFT, which in a few left the potential's cell as it was.", "In our tests the cohesive energies of 22 transition metals missed by 0.4 eV per atom on average, and a compound carries its elements' errors in proportion.", "The states at the Fermi level are averaged over about 0.1 eV.", "A label such as Ca1 counts that element's sites, in the structure's order.", "The formation energy is relative to fcc Ca, fcc Pd (ferromagnetic in r²SCAN, unlike the real metal; the moments lower that metal by about 10 meV per Pd atom) and α-Ga.", "Our list of phases has no other structure of this formula, so none was compared."], "structure": {"origin_choice": 2, "cell": {"a": 4.267, "b": 12.758, "c": 9.385}, "sites": [["Ca", "2a", 0.25, 0.25, 0.2386], ["Ca", "4e", 0.25, 0.5569, 0.2503], ["Pd", "2a", 0.25, 0.25, 0.7042], ["Pd", "4e", 0.25, 0.1348, 0.9639], ["Pd", "4e", 0.25, 0.5885, 0.6311], ["Ga", "2b", 0.25, 0.75, 0.0693], ["Ga", "2b", 0.25, 0.75, 0.4671], ["Ga", "4e", 0.25, 0.0997, 0.5169], ["Ga", "4e", 0.25, 0.5678, 0.9099]], "relaxed_in": "r²SCAN", "before_relaxation": {"source": "a calculated one from the Alexandria database", "space_group": "Pmmn", "origin_choice": 2, "cell": {"a": 4.268, "b": 12.905, "c": 9.546}, "sites": [["Ca", "2a", 0.25, 0.25, 0.2366], ["Ca", "4e", 0.25, 0.5568, 0.25], ["Pd", "2a", 0.25, 0.25, 0.7018], ["Pd", "4e", 0.25, 0.1347, 0.9607], ["Pd", "4e", 0.25, 0.5911, 0.6349], ["Ga", "2b", 0.25, 0.75, 0.071], ["Ga", "2b", 0.25, 0.75, 0.4674], ["Ga", "4e", 0.25, 0.0965, 0.5171], ["Ga", "4e", 0.25, 0.5678, 0.9105]]}}, "values": {"formation_energy_eV_per_atom": -0.732, "energy_above_hull_meV_per_atom": 24, "cohesive_energy_eV_per_atom": 3.86, "band_gap_eV": 0.0, "states_at_fermi_level_per_eV_per_atom": 0.47, "unenhanced_sommerfeld_coefficient_mJ_per_K2_per_mol_of_atoms": 1.11, "density_g_per_cm3": 6.96, "volume_Å3_per_atom": 18.24, "magnetic_order": "none", "dimensions_of_bonding": 3, "is_polar": false, "nearest_neighbours_Å": {"Pd–Ga": 2.55, "Ca–Pd": 2.97, "Ca–Ga": 2.99}, "neighbours": {"Ca1": "6 Pd (2 at 2.97 and 4 at 3.21 Å) and 10 Ga at 3.24 to 3.59 Å", "Ca2": "8 Ga at 2.99 to 3.20 Å and 6 Pd (2 at 3.04, 2 at 3.10 and 2 at 3.29 Å)", "Pd1": "6 Ga (2 at 2.60, 2 at 2.67 and 2 at 3.01 Å), 2 Pd at 2.85 Å and 4 Ca at 3.29 Å", "Pd2": "5 Ga (2 at 2.59, 2 at 2.61 and 1 at 2.63 Å), 2 Pd at 2.85 and 2.94 Å and 3 Ca (1 at 2.97 and 2 at 3.10 Å)", "Pd3": "5 Ga (2 at 2.55, 1 at 2.57 and 2 at 2.63 Å) and 4 Ca (2 at 3.04 and 2 at 3.21 Å)", "Ga1": "6 Pd (4 at 2.61 and 2 at 3.01 Å), 2 Ga at 2.77 Å and 4 Ca (2 at 2.99 and 2 at 3.59 Å)", "Ga2": "4 Pd (2 at 2.57 and 2 at 2.67 Å), 4 Ga at 2.87 Å and 4 Ca (2 at 3.20 and 2 at 3.49 Å)", "Ga3": "4 Pd (2 at 2.55, 1 at 2.60 and 1 at 2.63 Å), 2 Ga at 2.87 Å and 4 Ca (2 at 3.10, 1 at 3.20 and 1 at 3.24 Å)", "Ga4": "4 Pd (2 at 2.59 and 2 at 2.63 Å), 1 Ga at 2.77 Å and 5 Ca (2 at 3.06, 1 at 3.20 and 2 at 3.45 Å) [2 more Ga at 3.23 Å]"}, "shortest_distances_of_other_pairs_Å": {"Ca–Ca": 3.92}, "lowest_mixture_of_other_formulas": [{"formula": "CaPd3Ga2", "space_group": "Imma", "share_of_atoms": 0.714, "formation_energy_eV_per_atom": -0.818, "structure_is_from": "our own calculations"}, {"formula": "CaGa2", "space_group": "P6_3/mmc", "share_of_atoms": 0.286, "formation_energy_eV_per_atom": -0.601, "structure_is_from": "the Materials Project"}], "energy_above_that_mixture_meV_per_atom": 24}, "notes_on_the_results": {"notes": ["No lower state came from starting with parallel or opposed spins."]}, "run_times": {"relaxation_and_ground_state": ["The learned potential PET-MAD, first guess at the structure, which DFT may not use (28 atoms): 17 s on 4 vCPUs (AMD EPYC).", "r²SCAN single point (28 atoms, 20 k-points, spin-polarised): 65 s on 4 vCPUs (Intel Xeon).", "r²SCAN single point, 15 runs: from 24 s (28 atoms, 64 k-points, light settings) to 74 s (28 atoms, 72 k-points, light settings) on 16 vCPUs (Intel Xeon), summing to 10 min.", "r²SCAN relaxation (28 atoms, 72 k-points, 4 steps): 33 s on 16 vCPUs (Intel Xeon).", "r²SCAN single point with band energies (28 atoms, 108 k-points, bands at 117 k-points): 2.0 min on 16 vCPUs (Intel Xeon).", "Together these used 3.5 vCPU-hours."]}}